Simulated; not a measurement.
{"molecule": "AlF2Cl", "what": "The cross section and rate for the ionisation of chlorodifluoroaluminium by electrons, with its polarisability, in the gas", "formula": "AlClF2", "about": "Each species is calculated as one molecule in vacuum, in its lowest form found. Molecules are chosen to fill series, and some have never been made.", "series": ["The ions of MF2Cl, in the gas", "The ions of AlClX2, in the gas", "The ions of AlF2X, in the gas", "The ions of AlFₙCl, in the gas", "The ions of AlF₃₋ₙClₙ, in the gas"], "method": {"structure": "The lowest form found of the neutral, a singlet, from starts that the learned potential OrbMol-v2 proposed. It was relaxed in ωB97X-D3(BJ), in PySCF.", "cross_section": "The binary-encounter-Bethe (BEB) model of Kim and Rudd (Phys. Rev. A 50, 3954), a formula with no fitted constant, on the binding and kinetic energies of Hartree–Fock orbitals from PySCF 2.15.1. Those are in def2-TZVP. The level with the largest share (94%) of the orbital that ωB97X-D3(BJ)'s ion lacks is moved to ωB97M-V's vertical ionisation energy, as is any that lies above that, and the others keep Hartree–Fock's energies, which are often too deep. The rates depend strongly on those levels, so they're rougher than the peak. It's the total over all the ions that a collision gives, but leaves out excitation followed by autoionisation. Orbitals of like energies are listed together. Atoms beyond Ne have that basis uncontracted, and SBKJC core potentials, after Huo and Kim (Chem. Phys. Lett. 319, 576). Ionisation from those cores is left out.", "on_G₀W₀'s_levels": "The same sum, on ωB97X-D3(BJ)'s orbitals in that basis, with their binding energies from PySCF's G₀W₀ (density-fitted, by analytic continuation), and with no level moved. Each estimates a band of the photoelectron spectrum, without spin–orbit coupling, though beyond about 20 eV a real band often breaks up into satellites. Levels that DFT puts deeper than 40 eV only keep DFT's energies, and are marked so. A level's make-up is Löwdin's, in the free atoms' orbitals.", "dipole_and_polarisability": "ωB97M-V without its VV10 term, in PySCF, with all electrons in x2c-TZVPPall and diffuse functions. The polarisability is the electronic part alone, from the dipole in small static fields."}, "checks_against_measurements": ["On 13 measured peak cross sections of main-group molecules (etchants, CO2 and halides of Si, Ga, Ge and Sn), BEB on Hartree–Fock's levels is off by a mean of 1.54 Å² (20.6%), and it misses the limits that were set beforehand (20% in values, 50% in their differences, and 85% of those with the right sign). Its mean signed error is -9.8%, and its largest is 3.71 Å². Its differences between related molecules are 38% off, and 10 of the 11 that are clearly not zero have the right sign. On those 13, BEB on G₀W₀'s levels is off by 22.7%, and misses the limits too. On 7 more (alcohols, oxides of nitrogen and C2H2), which are too few to judge, the two are off by 12.5% and 20.6%, or 16.1% and 19.5% with a rough value for SiMe4.", "The rates, and the cross sections away from the peak, aren't checked.", "On 240 measured photoelectron bands up to 20 eV, of 50 small closed-shell molecules with no metal (matched in order), G₀W₀ is off by a mean of 0.24 eV (1.6%) and at most 1.0 eV, which passes the limit of 3% that was set beforehand. On 58 measured first bands of closed shells, many with heavy atoms, G₀W₀ is off by a mean of 0.15 eV (1.3%) and at most 0.5 eV, which passes the limit of 3% that was set beforehand. Radicals' aren't checked.", "On 16 measured polarisabilities (of hydrides, halides, three metallocenes and OsO4), ωB97M-V is off by a mean of 0.31 Å³ (3.6%), which passes the limit of 6% that was set beforehand, as do its trends. It had no case like this one, so this counts as unchecked."], "vertical_ionisation_energy_eV": {"ωB97M-V": 12.82, "PBE0-D3(BJ)": 12.69, "r²SCAN-D4": 12.46, "B2GP-PLYP-D3(BJ)": 12.81, "CCSD(T)": 12.87}, "Hartree–Fock_orbitals_[binding_eV,kinetic_eV,electrons]": [[13.4, 24.0, 2, "moved to the ionisation energy"], [13.5, 22.5, 2], [15.2, 27.7, 2], [17.5, 82.5, 4], [18.0, 77.0, 4], [18.7, 80.7, 2], [19.7, 72.9, 2], [30.1, 14.4, 2], [42.7, 103.9, 4], [715.2, 1013.4, 4]], "BEB_cross_section_Å²": {"15 eV": 0.295, "20 eV": 1.48, "30 eV": 3.75, "50 eV": 5.91, "70 eV": 6.61, "100 eV": 6.74, "200 eV": 5.73, "500 eV": 3.56, "1000 eV": 2.22}, "its_peak": {"eV": 90, "Å²": 6.76}, "BEB_rate_coefficient_for_Maxwellian_electrons_m³_per_s": {"kT = 2 eV": {"value": 4.3e-17, "with_the_methods'_highest_and_lowest_ionisation_energies": [4.2e-17, 4.8e-17]}, "kT = 3 eV": {"value": 5.6e-16, "with_the_methods'_highest_and_lowest_ionisation_energies": [5.5e-16, 6e-16]}, "kT = 5 eV": {"value": 5.2e-15, "with_the_methods'_highest_and_lowest_ionisation_energies": [5.2e-15, 5.5e-15]}, "kT = 10 eV": {"value": 3.6e-14, "with_the_methods'_highest_and_lowest_ionisation_energies": [3.6e-14, 3.6e-14]}}, "on_G₀W₀'s_levels": {"G₀W₀_levels_[binding_eV,kinetic_eV,electrons,make-up]": [[12.9, 26.6, 2, "92% Cl 3p"], [13.1, 23.5, 2, "93% Cl 3p"], [14.6, 39.6, 2, "68% Cl 3p, 25% F 2p"], [15.6, 82.8, 4, "97% F 2p"], [16.2, 72.5, 4, "86% F 2p"], [16.9, 81.7, 2, "95% F 2p"], [17.9, 68.9, 2, "79% F 2p"], [25.9, 14.5, 2, "85% Cl 3s"], [37.0, 104.6, 4, "89% F 2s"], [673.5, 1012.9, 4, "100% F 1s", "DFT's"]], "BEB_cross_section_Å²": {"15 eV": 0.335, "20 eV": 1.83, "30 eV": 4.33, "50 eV": 6.67, "70 eV": 7.41, "100 eV": 7.51, "200 eV": 6.35, "500 eV": 3.93, "1000 eV": 2.44}, "its_peak": {"eV": 88, "Å²": 7.54}, "BEB_rate_coefficient_for_Maxwellian_electrons_m³_per_s": {"kT = 2 eV": 5.1e-17, "kT = 3 eV": 6.7e-16, "kT = 5 eV": 6.2e-15, "kT = 10 eV": 4.1e-14}, "agreement": "Its first level, at 12.93 eV, is 1% above ωB97M-V's vertical ionisation energy without its spin–orbit shift. Its peak is 12% above that on Hartree–Fock's levels, and its rate at kT = 3 eV is 20% above theirs."}, "in_ωB97M-V": {"dipole_moment_D": 0.51, "mean_polarisability_Å³": 5.16}, "atoms_in_ωB97X-D3(BJ)_Å": "Al 0.000 0.000 0.000; F -0.263 -0.117 -1.611; F 1.142 1.038 0.546; Cl -1.092 -1.142 1.323", "run_times": ["ωB97X-D3(BJ) relaxations of a neutral species, with its vibrations, and its single points in four functionals and with spin–orbit coupling, and its ions at that structure, its Hartree–Fock orbitals and its dipole in small fields, in PySCF (4 atoms): 104 s on 4 vCPUs (Intel Xeon).", "ωB97X-D3(BJ) single points of a neutral and its cation, with the neutral's Hartree–Fock orbitals and G0W0 levels, in PySCF (4 atoms): 43 s on 4 vCPUs (Intel Xeon)."]}